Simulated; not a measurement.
{"formula": "Na2CaOsO6", "space_group": "P2_1/c", "property": "relaxed structure and formation energy", "method": {"name": "r²SCAN", "program": "dft", "known_error": "On oxides and halides in our tests, it missed measured formation enthalpies by 0.07 eV per atom and volumes by 1% on average. Its competing phases and elements may have used any of our builds. Put on one zero, their energies agreed within 0.13 meV per atom in nine of ten, but about one magnetic run in fifty ended in another state."}, "notes": ["A learned potential took the relaxation's first steps, and DFT finished it. No distortion of lower symmetry was looked for, except any that an order of spins or orbitals brings, so the crystal may be unstable against one.", "The values with spin–orbit coupling rest on a further run, with no atom moved. All the others leave it out.", "The hull is built from a list of measured and predicted phases of these elements, in the same method. Most of those were relaxed by a learned potential and then loosely by DFT, which in a few left the potential's cell as it was.", "In our tests the cohesive energies of 22 transition metals missed by 0.4 eV per atom on average, and a compound carries its elements' errors in proportion.", "A label such as O1 counts that element's sites, in the structure's order.", "The formation energy is relative to bcc Na, fcc Ca, hcp Os and O₂ molecules.", "Our list of phases has no other structure of this formula, so none was compared.", "The gap in r²SCAN is typically 20 to 30% too narrow, by our tests."], "values": {"formation_energy_eV_per_atom": -1.806, "energy_above_hull_meV_per_atom": 0, "cohesive_energy_eV_per_atom": 4.75, "band_gap_eV": 1.34, "gap_is_direct": false, "least_direct_gap_eV": 1.45, "density_g_per_cm3": 4.91, "volume_Å3_per_atom": 12.6, "magnetic_order": "none", "formation_energy_with_spin_orbit_eV_per_atom": -1.806, "band_gap_with_spin_orbit_eV": 1.27, "least_direct_gap_with_spin_orbit_eV": 1.38, "dimensions_of_bonding": 3, "is_polar": false, "nearest_neighbours_Å": {"Os–O": 1.84, "Ca–O": 2.28, "Na–O": 2.35}, "neighbours": {"Na": "8 O at 2.35 to 2.87 Å [1 more O at 3.29 Å]", "Ca": "6 O (2 at 2.28, 2 at 2.31 and 2 at 2.33 Å) [CaO₆ octahedron, angles 86 to 94°]", "Os": "6 O (2 at 1.84 and 4 at 1.85 Å) [OsO₆ octahedron]", "O1": "1 Os at 1.85 Å, 1 Ca at 2.31 Å and 2 Na at 2.35 and 2.45 Å", "O2": "1 Os at 1.84 Å, 1 Ca at 2.28 Å and 3 Na (1 at 2.37, 1 at 2.69 and 1 at 2.79 Å)", "O3": "1 Os at 1.85 Å, 1 Ca at 2.33 Å and 3 Na (1 at 2.39, 1 at 2.62 and 1 at 2.87 Å)"}, "shortest_distances_of_other_pairs_Å": {"Na–Ca": 3.24, "Na–Os": 3.27, "Na–Na": 3.88, "Ca–Os": 3.98}, "lowest_mixture_of_other_formulas": [{"formula": "NaCa2OsO6", "space_group": "P2_1/c", "share_of_atoms": 0.5, "formation_energy_eV_per_atom": -2.177, "structure_is_from": "Alexandria"}, {"formula": "Na3OsO5", "space_group": "P3_121", "share_of_atoms": 0.45, "formation_energy_eV_per_atom": -1.554, "structure_is_from": "the Materials Project"}, {"formula": "O2", "space_group": "C2/m", "share_of_atoms": 0.05, "formation_energy_eV_per_atom": -0.028, "structure_is_from": "the Materials Project"}], "energy_above_that_mixture_meV_per_atom": -17}, "structure": {"cell": {"a": 5.529, "b": 5.732, "c": 9.661, "beta": 124.62}, "sites": [["Na", "4e", 0.2608, 0.0509, 0.7473], ["Ca", "2a", 0, 0, 0], ["Os", "2d", 0.5, 0, 0.5], ["O", "4e", 0.1801, 0.0388, 0.2804], ["O", "4e", 0.2744, 0.6746, 0.0463], ["O", "4e", 0.3945, 0.2322, 0.0603]], "relaxed_in": "r²SCAN", "before_relaxation": {"source": "a calculated one from the Alexandria database", "space_group": "P2_1/c", "cell": {"a": 5.623, "b": 5.806, "c": 9.812, "beta": 124.69}, "sites": [["Na", "4e", 0.2589, 0.0462, 0.747], ["Ca", "2a", 0, 0, 0], ["Os", "2d", 0.5, 0, 0.5], ["O", "4e", 0.1822, 0.037, 0.2795], ["O", "4e", 0.2745, 0.6771, 0.0448], ["O", "4e", 0.3898, 0.2329, 0.0587]]}}, "notes_on_the_results": {"notes": ["Through its 8 O, Na shares faces with 1 Ca and 1 Os, edges with 4 Na, 2 Ca and 2 Os, and corners with 6 Na, 1 Ca and 1 Os. Through its 6 O, Ca shares faces with 2 Na, edges with 4 Na, and corners with 2 Na and 6 Os. Through its 6 O, Os shares faces with 2 Na, edges with 4 Na, and corners with 2 Na and 6 Ca.", "The relaxed crystal is itself among the listed phases, one from Alexandria.", "No moments survive from a start with parallel spins.", "The band gap is indirect, from the zone-boundary point k = (0.5, 0, 0) to Γ. The least direct gap lies at Γ. Here k is in the reciprocal axes of the conventional cell."]}, "run_times": {"relaxation_and_ground_state": ["The learned potential PET-MAD, first guess at the structure, which DFT may not use (20 atoms): 15 s on 4 vCPUs (AMD EPYC).", "r²SCAN single point, 2 runs (20 atoms): 10 s (24 k-points) and 20 s (36 k-points, spin-polarised) on 4 vCPUs (Intel Xeon).", "r²SCAN single point (20 atoms, 150 k-points): 9 s on 16 vCPUs (AMD EPYC).", "r²SCAN relaxation (20 atoms, 36 k-points, 5 steps): 5 s on 16 vCPUs (AMD EPYC).", "r²SCAN single point with band energies, 2 runs (20 atoms, 36 k-points): 12 s (bands at 50 k-points) and 40 s (bands at 92 k-points) on 16 vCPUs (Intel Xeon).", "r²SCAN single point with band energies (20 atoms, 36 k-points, bands at 20 k-points): 19 s on 4 vCPUs (Intel Xeon).", "r²SCAN+SOC single point with band energies (20 atoms, 24 k-points, bands at 13 k-points): 27 s on 16 vCPUs (Intel Xeon).", "Together these used 29 vCPU-minutes."]}}